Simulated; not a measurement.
{"formula": "Ca2IrCuAl", "space_group": "Imm2", "property": "relaxed structure and formation energy", "method": {"name": "r²SCAN", "program": "dft", "known_error": "On alloys and other crystals with few anions or none in our tests, it missed measured formation enthalpies by 0.05 eV per atom and volumes by 1.5% on average. Its competing phases and elements may have used any of our builds. Put on one zero, their energies agreed within 0.13 meV per atom in nine of ten, but about one magnetic run in fifty ended in another state."}, "notes": ["A learned potential took the relaxation's first steps, and DFT finished it. No distortion of lower symmetry was looked for, except any that an order of spins or orbitals brings, so the crystal may be unstable against one.", "The values with spin–orbit coupling rest on a further run, with no atom moved. All the others leave it out.", "The hull is built from a list of measured and predicted phases of these elements, in the same method. Most of those were relaxed by a learned potential and then loosely by DFT, which in a few left the potential's cell as it was.", "In our tests the cohesive energies of 22 transition metals missed by 0.4 eV per atom on average, and a compound carries its elements' errors in proportion.", "The states at the Fermi level are averaged over about 0.1 eV.", "The formation energy is relative to fcc Ca, fcc Ir, fcc Cu and fcc Al.", "Our list of phases has no other structure of this formula, so none was compared."], "values": {"formation_energy_eV_per_atom": -0.483, "energy_above_hull_meV_per_atom": 10, "cohesive_energy_eV_per_atom": 4.24, "band_gap_eV": 0.0, "states_at_fermi_level_per_eV_per_atom": 0.43, "unenhanced_sommerfeld_coefficient_mJ_per_K2_per_mol_of_atoms": 1.02, "density_g_per_cm3": 5.83, "volume_Å3_per_atom": 20.67, "magnetic_order": "none", "formation_energy_with_spin_orbit_eV_per_atom": -0.474, "band_gap_with_spin_orbit_eV": 0.0, "states_at_fermi_level_with_spin_orbit_per_eV_per_atom": 0.42, "dimensions_of_bonding": 3, "is_polar": true, "nearest_neighbours_Å": {"Ir–Al": 2.45, "Cu–Al": 2.57, "Ca–Cu": 3.04}, "neighbours": {"Ca": "3 Cu (2 at 3.04 and 1 at 3.10 Å), 3 Ir (2 at 3.06 and 1 at 3.08 Å), 4 Al (1 at 3.19, 1 at 3.33 and 2 at 3.46 Å) and 5 Ca (1 at 3.55 and 4 at 3.57 Å)", "Ir": "2 Al at 2.45 Å, 2 Cu at 2.67 and 2.79 Å and 6 Ca (4 at 3.06 and 2 at 3.08 Å)", "Cu": "2 Al at 2.57 Å, 2 Ir at 2.67 and 2.79 Å and 6 Ca (4 at 3.04 and 2 at 3.10 Å)", "Al": "2 Ir at 2.45 Å, 2 Cu at 2.57 Å and 8 Ca (2 at 3.19, 2 at 3.33 and 4 at 3.46 Å) [icosahedron]"}, "lowest_mixture_of_other_formulas": [{"formula": "CaIrAl", "space_group": "P4/nmm", "share_of_atoms": 0.6, "formation_energy_eV_per_atom": -0.751, "structure_is_from": "our own calculations"}, {"formula": "CaCu", "space_group": "P2_1/m", "share_of_atoms": 0.4, "formation_energy_eV_per_atom": -0.108, "structure_is_from": "the Materials Project"}], "energy_above_that_mixture_meV_per_atom": 10}, "structure": {"cell": {"a": 4.172, "b": 9.072, "c": 5.462}, "sites": [["Ca", "4d", 0, 0.3041, 0], ["Ir", "2a", 0, 0, 0.2515], ["Cu", "2a", 0, 0, 0.7408], ["Al", "2b", 0, 0.5, 0.5156]], "relaxed_in": "r²SCAN", "before_relaxation": {"source": "a calculated one from the Open Quantum Materials Database", "space_group": "Imm2", "cell": {"a": 4.167, "b": 9.058, "c": 5.554}, "sites": [["Ca", "4d", 0, 0.3025, 0], ["Ir", "2a", 0, 0, 0.2556], ["Cu", "2a", 0, 0, 0.7397], ["Al", "2b", 0, 0.5, 0.5158]]}}, "notes_on_the_results": {"notes": ["The relaxed crystal is itself among the listed phases, one from OQMD.", "No lower state came from starting with parallel spins."]}, "run_times": {"relaxation_and_ground_state": ["The learned potential PET-MAD, first guess at the structure, which DFT may not use (5 atoms): 11 s on 4 vCPUs (AMD EPYC).", "r²SCAN single point, 5 runs (5 atoms): from 6 s (300 k-points, light settings) to 18 s (864 k-points) on 4 vCPUs (AMD EPYC), summing to 56 s.", "r²SCAN relaxation (5 atoms, 432 k-points, 5 steps): 14 s on 4 vCPUs (AMD EPYC).", "r²SCAN single point with band energies (5 atoms, 480 k-points, bands at 313 k-points): 23 s on 4 vCPUs (AMD EPYC).", "r²SCAN single point with density of states (5 atoms, 245 k-points, 1,960-point k-mesh for the density of states): 19 s on 4 vCPUs (AMD EPYC).", "r²SCAN+SOC single point with density of states (5 atoms, 245 k-points, 1,960-point k-mesh for the density of states): 26 s on 16 vCPUs (AMD EPYC).", "Together these used 15 vCPU-minutes."]}}